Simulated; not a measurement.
{"formula": "Ba2HfO4", "space_group": "I4/mmm", "property": "Seebeck coefficient against doping and temperature", "of": {"carriers": "holes"}, "method": {"name": "Boltzmann equation at a constant relaxation time, on r²SCAN's bands with spin–orbit coupling", "program": "The DFT code and BoltzTraP2 26.3.1"}, "notes": ["BoltzTraP2 interpolated the bands from 158 k-points that symmetry leaves distinct, and misses further points near the edges by about 1 meV.", "Each mass is that of one parabolic band with as many holes and the same conductivity or Seebeck coefficient.", "The values without an axis are for grains of all orientations side by side.", "While one sign of carrier conducts, the coefficient depends on how the relaxation time changes with energy, and not on its length. The second set of values has scattering in proportion to the density of states, which in doped crystals missed measurements by more, nearly always falling short, and sometimes had the wrong sign.", "Doping only moves the Fermi level in the static crystal's bands, which is crude at 10²¹ per cm³. Phonon drag and polarons are left out, and whether the crystal can be so doped or so heated isn't calculated.", "The remaining notes are on the crystal's structure and ground state.", "The gap in r²SCAN is typically 20 to 30% too narrow, by our tests."], "caution": "Some of these results are doubtful; see the notes after them.", "structure": {"cell": {"a": 4.166, "c": 13.482}, "sites": [["Ba", "4e", 0, 0, 0.3524], ["Hf", "2a", 0, 0, 0], ["O", "4c", 0, 0.5, 0], ["O", "4e", 0, 0, 0.1561]], "relaxed_in": "r²SCAN", "starting_structure": "a calculated one from the Materials Project"}, "values": {"net_doping_per_cm3": [1e+18, 1e+19, 1e+20, 1e+21], "seebeck_coefficient_microvolt_per_K": {"300 K": [694, 496, 300, 123], "600 K": [776, 577, 380, 188], "900 K": [821, 623, 425, 230]}, "seebeck_coefficient_with_scattering_by_density_of_states_microvolt_per_K": {"300 K": [636, 438, 245, 85], "600 K": [724, 526, 328, 139], "900 K": [771, 572, 374, 179]}, "seebeck_coefficient_by_axis_microvolt_per_K": {"a": {"300 K": [679, 481, 285, 111], "600 K": [771, 573, 376, 190], "900 K": [837, 639, 442, 251]}, "c": {"300 K": [702, 504, 308, 128], "600 K": [778, 579, 381, 187], "900 K": [813, 615, 416, 219]}}, "conductivity_over_relaxation_time_1e18_per_ohm_m_s": {"300 K": [0.015, 0.15, 1.5, 14], "600 K": [0.012, 0.12, 1.2, 11], "900 K": [0.0094, 0.094, 0.94, 8.7]}, "conductivity_over_relaxation_time_by_axis_1e18_per_ohm_m_s": {"a": {"300 K": [0.0082, 0.081, 0.79, 6.4], "600 K": [0.0059, 0.059, 0.58, 5.2], "900 K": [0.0046, 0.046, 0.46, 4.3]}, "c": {"300 K": [0.03, 0.3, 3.0, 28], "600 K": [0.025, 0.25, 2.5, 23], "900 K": [0.019, 0.19, 1.9, 18]}}, "fermi_level_below_the_valence_band_top_eV": {"300 K": [-0.15, -0.09, -0.02, 0.06], "600 K": [-0.35, -0.23, -0.11, 0.02], "900 K": [-0.58, -0.4, -0.22, -0.03]}, "conductivity_mass_in_electron_masses": {"300 K": [1.8, 1.8, 1.8, 2.0], "600 K": [2.3, 2.3, 2.3, 2.5], "900 K": [3.0, 3.0, 3.0, 3.2]}, "seebeck_mass_in_electron_masses": {"300 K": [4.7, 4.7, 4.7, 4.6], "600 K": [4.5, 4.5, 4.4, 4.3], "900 K": [4.2, 4.2, 4.2, 4.1]}, "highest_power_factor_over_relaxation_time_1e10_W_per_m_K2_s": {"300 K": 22, "600 K": 40, "900 K": 46}, "doping_at_that_power_factor_per_cm3": {"300 K": 6e+20, "600 K": 1e+21, "900 K": 1e+21}, "seebeck_coefficient_at_that_power_factor_microvolt_per_K": {"300 K": 158, "600 K": 188, "900 K": 230}, "gap_of_these_bands_eV": 3.83}, "ground_state": {"method": "r²SCAN", "program": "dft", "energy_above_hull_meV_per_atom": 0, "magnetic_order": "none"}, "notes_on_the_results": {"notes": ["The bands have a gap of 3.83 eV, against a gap of 3.84 eV without spin–orbit coupling.", "Within 0.3 eV of their top, the valence bands have maxima at a point near k = (0.26, 0, 0.01) (4 valleys), at the zone-boundary point k = (0, 0, 1) (one valley, 0.14 eV lower), at the zone-boundary point k = (0.5, 0.5, 0) (2 valleys, 0.15 eV lower), at Γ (one valley, 0.22 eV lower) and further off at other points. Here k is in the reciprocal axes of the conventional cell. Valleys with a barrier of under 15 meV between them count as one.", "The highest power factor is sought among the dopings of 10¹⁷ to 10²¹ per cm³ that give the coefficient the carriers' own sign, and leave the Fermi level within 0.5 eV of the gap. At 600 and 900 K it is still rising at one of those limits."], "on_the_method": {"known_error": "In our only tests with gaps over 1 eV in r²SCAN, on three oxides and TiCoSb, whose gaps reach 2.2 eV, it fell short of all 14 measured coefficients, typically by a third."}}, "run_times": {"this_property": ["r²SCAN+SOC single point with band energies, 2 runs (7 atoms, 72 k-points): 13 s (bands at 48 k-points) and 17 s (bands at 131 k-points) on 16 vCPUs (AMD EPYC).", "r²SCAN+SOC single point with band energies (7 atoms, 72 k-points, bands at 19 k-points): 13 s on 4 vCPUs (AMD EPYC).", "BoltzTraP2, band interpolation and Boltzmann transport (7 atoms, 11 bands, 158 irreducible k-points): 7 s on 4 vCPUs (Intel Xeon).", "BoltzTraP2, band interpolation and search for valleys (7 atoms, 11 bands, 158 irreducible k-points): 3 s on 4 vCPUs (Intel Xeon).", "Together these used 9.5 vCPU-minutes."]}}